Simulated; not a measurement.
{"title": "an adsorbed RuO₂ taking O from the terrace, and leaving as RuO₃, on Ru(10-10) with 4 O on the cell's terrace", "sort": "a metal adatom's uptake of a ligand, and its desorption", "process": "chemical etching, by neutral molecules or atoms in a vacuum, with no ions, light or solvent", "equation": "*RuO₂ + *O → RuO₃(g)", "notation": "A star marks an atom or group that is bound to the metal, and (g) one molecule in the gas. The adatom is written with every ligand that touches it, whether or not that also touches the terrace.", "surface": "Ru(10-10), with one Ru adatom as *RuO₂, and 4 further O on the terrace in each cell (4.4 per nm²). A learned potential relaxed 240 arrangements, and DFT 3 of the lowest that have just those ligands on the adatom, a further O near it and a whole terrace. The lowest that kept those ligands and the terrace in DFT is used, and another form may be lower.", "series": [{"series": "A metal's adatom takes a ligand from the terrace and desorbs (the element that it takes: O; the atoms of that element that it already has: 2; its other ligands, which are O atoms: 0; the atoms of that element on the cell's terrace: 4)", "what_changes": "the metal and its face", "here": "Ru on Ru(10-10)"}, {"series": "A metal's adatom takes a ligand from the terrace and desorbs (the metal and its face: Ru on Ru(10-10); the atoms of that element that it already has: 2; its other ligands, which are O atoms: 0; the atoms of that element on the cell's terrace: 4)", "what_changes": "the element that it takes", "here": "O"}, {"series": "A metal's adatom takes a ligand from the terrace and desorbs (the metal and its face: Ru on Ru(10-10); the element that it takes: O; its other ligands, which are O atoms: 0; the atoms of that element on the cell's terrace: 4)", "what_changes": "the atoms of that element that it already has", "here": 2}, {"series": "A metal's adatom takes a ligand from the terrace and desorbs (the metal and its face: Ru on Ru(10-10); the element that it takes: O; the atoms of that element that it already has: 2; its other ligands, which are O atoms: 0)", "what_changes": "the atoms of that element on the cell's terrace", "here": 4}], "method": {"slab": "The slab was cut from the bulk crystal, with 8 atomic layers. The lowest 4 are held at the bulk's places. For this record DFT relaxed all but the 32 held atoms of the slab's 71 (Ru₆₅O₆), in a periodic cell of 10.79 by 10.07 Å at 122° (0.92 nm²) that is 22.5 Å high.", "dft": "Plane-wave PAW DFT, with a cutoff of 540 eV (around which the plane waves fade out), a 3×3 mesh of k-points centred on Γ, Gaussian smearing of 0.2 eV and a dipole correction. Each gas is one molecule in a box, at the same cutoff. Structures were converged on r²SCAN+rVV10's own forces, to 0.03 eV/Å unless a doubt says otherwise, by our optimiser, in which a learned potential only chooses the next point. Each energy is then a single point with a search for lower electronic states, magnetic ones included. The values in rev-vdW-DF2 and RPBE are such single points on r²SCAN+rVV10's structures, and not those methods' own minima or saddles. RPBE has no dispersion term, so can put a state that dispersion binds, as it does a large adsorbed molecule, far too high.", "search": "Paths were searched with the potential PET-MAD (PET-MAD-S 1.6, learned from r²SCAN without spin), with D3(BJ) added. From 2 choices of reacting atoms it relaxed 444 poses with the bonds half made, tried to climb from 18 of them to saddles, and drove the bonds from 40 other starts, and found 43 paths, repeats included. The choices were of these sorts: with O pulled along the terrace; with O pulled off the terrace. 6 of the lowest paths were then tried in DFT. Each saddle has a negative curvature in DFT, and was followed down on both sides. A lower path, or another reaction altogether, may exist. Beside those counts, a second search from 52 new starts, with another learned potential, offered DFT one further path. DFT's choice at that stage came from it. A further search with the first potential set a terrace's O down all around the group, and pulled it in from 5 places where it came to rest. That gave no path, or none that looked clearly better, for DFT to follow. The path from those searches leaves out a move of over 1 Å on the terrace. So a learned potential tried 264 hops, turns and uptakes, in search of a whole route, with any minima that the terrace's symmetry or an exchange of like atoms relates taken as one. DFT sized 2 routes, by a few steps of relaxation at new minima, and across the proposed modes of new saddles. The record gives the best that DFT then followed, with each saddle converged and followed down on both sides. Not every saddle's vibrations were calculated, and at those without, only a few directions were tested for a second negative curvature.", "zero_point_terms": "They are harmonic, from the vibrations of 14 atoms at and around the reacting bonds, with all the others held.", "warnings": "The optimiser's points go through the program's interface for dynamics, which can warn of a trajectory's energy whenever the search jumps to an unrelated structure. A real change of electronic state at a given structure shows against its single point, and is then listed as a doubt."}, "known_errors": ["This sort of step hasn't been checked against measurements. In a related check of 14 measured bonds of H, O, Cl and I atoms to metals, r²SCAN+rVV10 overbound by a mean 12% (28% in the four with a halogen), where RPBE erred by 5%.", "In 25 such steps whose site and path were searched again, from other seeds and harder, the barrier moved by a mean 0.09 eV (16%). It fell by 0.1 to 0.2 eV in four, and rose by 0.1 to 0.5 eV in six. ", "Energies are electronic ones, extrapolated to no smearing, with no zero-point, thermal or entropy terms and no spin–orbit coupling. They hold for this slab and coverage, and the slab's size wasn't varied for this case.", "The adatom stands for one that a step edge, an ion or earlier etching has supplied, and the cost of making it isn't included. Real metals often etch through a thicker reacted layer, or as dimers and trimers, which weren't calculated."], "doubts": ["Some of these results are doubtful; see the notes after them."], "reacting_bonds": {"mechanism_searched": "The adatom binds one more O, which may also stay bound to the terrace. The path ends at the adsorbed RuO₃, if that has a minimum, and the desorption is then given only as an energy.", "bonds_to_form": ["Ru65–O68"], "bonds_free_to_break_or_stay": ["Ru58–O68", "Ru60–O68"]}, "outcome": "Three saddles were found on the path. The step's largest rise is from intermediate 1 to the products apart. At the path's end the new ligand is on 2 terrace atoms.", "values": [{"quantity": "barrier"}, {"quantity": "reverse barrier"}, {"quantity": "largest rise", "definition": "Each method's own largest rise from one state to a later one, between the reactants and the products, among the states that it calculated. In r²SCAN+rVV10 it's from intermediate 1 to the products apart.", "eV": {"r²SCAN+rVV10": 7.13, "rev-vdW-DF2": 6.53, "RPBE": 4.9}, "agreement": "The slab's 2 methods with dispersion span 0.60 eV, or 8% of r²SCAN+rVV10's value.", "zero_point_term_to_add_eV": {"r²SCAN+rVV10": -0.05}}, {"quantity": "reaction energy", "definition": "The energy of the products apart less that of the surface before the step. It's negative where the step releases energy. The surface after is the lowest of 3 relaxed forms.", "eV": {"r²SCAN+rVV10": 7.13, "rev-vdW-DF2": 6.52, "RPBE": 4.86}, "agreement": "The slab's 2 methods with dispersion agree on the sign, and span 0.61 eV, or 9% of r²SCAN+rVV10's value. RPBE, without dispersion, has the same sign as r²SCAN+rVV10.", "zero_point_term_to_add_eV": {"r²SCAN+rVV10": -0.07}}, {"quantity": "reaction energy before anything leaves", "definition": "The energy of the path's end less that of the surface before the step. The path's end may not be the adsorbed product's lowest form.", "eV": {"r²SCAN+rVV10": 0.58, "rev-vdW-DF2": 0.5, "RPBE": 0.43}, "agreement": "The slab's 2 methods with dispersion agree on the sign, and span 0.08 eV, or 14% of r²SCAN+rVV10's value. RPBE, without dispersion, has the same sign as r²SCAN+rVV10.", "zero_point_term_to_add_eV": {"r²SCAN+rVV10": -0.02}}, {"quantity": "desorption energy of what leaves", "definition": "The energy of the products apart less that of the path's end. It includes the surface's relaxation afterwards, and no barrier to it was searched for. The path's end may not be the adsorbed product's lowest form.", "eV": {"r²SCAN+rVV10": 6.55, "rev-vdW-DF2": 6.02, "RPBE": 4.43}, "agreement": "The slab's 2 methods with dispersion agree on the sign, and span 0.53 eV, or 8% of r²SCAN+rVV10's value. RPBE, without dispersion, has the same sign as r²SCAN+rVV10.", "zero_point_term_to_add_eV": {"r²SCAN+rVV10": -0.04}}, {"quantity": "reaction energy to the lowest adsorbed product found", "definition": "The energy of the lowest adsorbed product found, less that of the surface before the step. It came from a later check, which compared the minima that DFT had already met with any new ones that a learned potential proposed and DFT relaxed. No path to it is given. In it the adatom is on 4 terrace atoms, and has O at 2.02 Å (on 2 terrace atoms), O at 2.05 Å (on 2 terrace atoms) and O at 2.17 Å (on 2 terrace atoms).", "eV": {"r²SCAN+rVV10": 0.48, "rev-vdW-DF2": 0.45, "RPBE": 0.43}, "agreement": "The slab's 2 methods with dispersion agree on the sign, and span 0.03 eV, or 6% of r²SCAN+rVV10's value. RPBE, without dispersion, has the same sign as r²SCAN+rVV10."}, {"quantity": "desorption energy from the lowest adsorbed product found", "definition": "The energy of the products apart less that of this adsorbed product. No barrier to it was searched for.", "eV": {"r²SCAN+rVV10": 6.65, "rev-vdW-DF2": 6.08, "RPBE": 4.43}, "agreement": "The slab's 2 methods with dispersion agree on the sign, and span 0.57 eV, or 9% of r²SCAN+rVV10's value. RPBE, without dispersion, has the same sign as r²SCAN+rVV10."}], "notes": ["In the surface after the step the other adsorbed O atoms are in the lowest arrangement that was relaxed for this record, so the energies to the gas include their rearranging.", "In rev-vdW-DF2 the atoms' moments differ much from r²SCAN+rVV10's in the surface before the step, the surface after the step, saddle 1, intermediate 1, saddle 2, saddle 3 and the path's end.", "In RPBE the atoms' moments differ much from r²SCAN+rVV10's in the surface before the step, the surface after the step, saddle 1, intermediate 1, saddle 2, saddle 3 and the path's end."], "states": {"about": "All of these are r²SCAN+rVV10's, unless a key names another method. An atom's number is its place in the cell, and a bonded neighbour is any atom within about 1.3 times the sum of the covalent radii, which at a saddle can be a mere contact. Energies count from the surface before the step, with any arriving gas far away. An imaginary wavenumber is from DFT's curvature along a direction that the optimiser's model gave, so its size is a lower limit. Atoms' moments are Hirshfeld's. Where a molecule has no bound empty level, its LUMO is a state of its box. A d band's centre is taken from 10 eV below the Fermi level to 5 eV above. The dipole is the whole cell's, and is positive where its positive end is on top.", "in_order": [{"state": "the surface before the step", "is": "a minimum", "energy_eV": 0.0, "lengths_Å": {"Ru65–O68": 5.23, "Ru58–O68": 2.01, "Ru60–O68": 2.0}, "bonded_neighbours_Å": {"Ru58": "O68 2.01, 8 Ru at 2.60 to 2.79", "Ru60": "O68 2.00, 8 Ru at 2.63 to 2.72", "Ru65": "O67 1.98, O66 1.99, Ru62 2.50, Ru63 2.51, Ru49 2.53, Ru55 2.55", "O68": "Ru60 2.00, Ru58 2.01, Ru52 2.02"}, "bader_charges_e": {"Ru58": 0.27, "Ru60": 0.29, "Ru65": 0.62, "O68": -0.87}, "moments_muB": {"cell": -0.34, "Ru58": 0.1, "Ru60": -0.11, "Ru65": 0.04, "O68": 0.0}, "work_function_eV": 5.49, "d_band_centres_from_the_fermi_level_eV": {"Ru58": -1.76, "Ru60": -1.73, "Ru65": -1.59}, "cell's_moment_by_method_muB": {"r²SCAN+rVV10": 0.3, "rev-vdW-DF2": 0.0, "RPBE": 0.0}, "dipole_e_Å": -0.31}, {"state": "the path's start", "is": "a minimum", "energy_eV": 0.0, "lengths_Å": {"Ru65–O68": 5.23, "Ru58–O68": 2.01, "Ru60–O68": 2.0}}, {"state": "saddle 1", "is": "a saddle", "energy_eV": 0.49, "lengths_Å": {"Ru65–O68": 5.09, "Ru58–O68": 1.99, "Ru60–O68": 1.96}, "angles_deg": {"Ru58–O68–Ru65": 109, "Ru60–O68–Ru65": 33}, "imaginary_wavenumber_per_cm": 204, "bonded_neighbours_Å": {"Ru58": "O68 1.99, 8 Ru at 2.56 to 2.89", "Ru60": "O68 1.96, 8 Ru at 2.56 to 2.89", "Ru65": "O67 1.99, O66 2.02, Ru62 2.49, Ru63 2.51, Ru49 2.54, Ru55 2.54", "O68": "Ru60 1.96, Ru58 1.99, Ru52 2.05"}, "bader_charges_e": {"Ru58": 0.35, "Ru60": 0.33, "Ru65": 0.6, "O68": -0.89}, "moments_muB": {"cell": -0.29, "Ru58": 0.08, "Ru60": -0.19, "Ru65": 0.02, "O68": -0.01}, "work_function_eV": 5.47, "dipole_e_Å": -0.31, "other_bonds_since_the_reactants": "Ru56–O69 parted"}, {"state": "intermediate 1", "is": "a minimum", "energy_eV": 0.0, "lengths_Å": {"Ru65–O68": 5.05, "Ru58–O68": 2.03, "Ru60–O68": 1.94}, "bonded_neighbours_Å": {"Ru58": "O69 2.02, O68 2.03, 8 Ru at 2.52 to 2.98", "Ru60": "O68 1.94, 8 Ru at 2.56 to 2.98", "Ru65": "O67 2.01, O66 2.02, Ru62 2.50, Ru63 2.52, Ru49 2.53, Ru55 2.54", "O68": "Ru60 1.94, Ru58 2.03, Ru52 2.05"}, "bader_charges_e": {"Ru58": 0.52, "Ru60": 0.36, "Ru65": 0.59, "O68": -0.88}, "moments_muB": {"cell": -0.33, "Ru58": 0.05, "Ru60": -0.29, "Ru65": 0.01, "O68": -0.01}, "work_function_eV": 5.5, "dipole_e_Å": -0.32, "other_bonds_since_the_reactants": "Ru58–O69 formed, and Ru56–O69 parted"}, {"state": "saddle 2", "is": "a saddle", "energy_eV": 0.2, "lengths_Å": {"Ru65–O68": 4.72, "Ru58–O68": 1.96, "Ru60–O68": 1.85}, "angles_deg": {"Ru58–O68–Ru65": 126, "Ru60–O68–Ru65": 43}, "imaginary_wavenumber_per_cm": 109, "bonded_neighbours_Å": {"Ru58": "O68 1.96, O69 2.04, 8 Ru at 2.52 to 2.97", "Ru60": "O68 1.85, 8 Ru at 2.57 to 2.97", "Ru65": "O67 2.00, O66 2.02, Ru62 2.51, Ru63 2.52, Ru49 2.53, Ru55 2.53", "O68": "Ru60 1.85, Ru58 1.96"}, "bader_charges_e": {"Ru58": 0.56, "Ru60": 0.42, "Ru65": 0.6}, "moments_muB": {"cell": 0.31, "Ru58": 0.03, "Ru60": -0.05, "Ru65": 0.02, "O68": 0.0}, "work_function_eV": 5.56, "dipole_e_Å": -0.35, "other_bonds_since_the_reactants": "Ru58–O69 formed, and Ru52–O68 and Ru56–O69 parted"}, {"state": "intermediate 2", "is": "a minimum", "energy_eV": 0.19, "lengths_Å": {"Ru65–O68": 4.59, "Ru58–O68": 1.95, "Ru60–O68": 1.83}, "other_bonds_since_the_reactants": "Ru58–O69 formed, and Ru52–O68 and Ru56–O69 parted"}, {"state": "saddle 3", "is": "a saddle", "lengths_Å": {"Ru65–O68": 2.65, "Ru58–O68": 3.81, "Ru60–O68": 1.73}, "angles_deg": {"Ru58–O68–Ru65": 134, "Ru60–O68–Ru65": 109}, "imaginary_wavenumber_per_cm": 131, "bonded_neighbours_Å": {"Ru58": "O69 1.98, 8 Ru at 2.58 to 2.76", "Ru60": "O68 1.73, 8 Ru at 2.65 to 2.80", "Ru65": "O66 2.00, O67 2.00, Ru63 2.52, Ru55 2.52, Ru62 2.53, Ru49 2.55", "O68": "Ru60 1.73"}, "bader_charges_e": {"Ru58": 0.29, "Ru60": 0.49, "Ru65": 0.71, "O68": -0.73}, "moments_muB": {"cell": 0.67, "Ru58": 0.13, "Ru60": -0.02, "Ru65": 0.03, "O68": 0.0}, "work_function_eV": 5.7, "dipole_e_Å": -0.42, "other_bonds_since_the_reactants": "Ru58–O69 formed, and Ru52–O68 and Ru56–O69 parted"}, {"state": "the path's end", "is": "a minimum", "energy_eV": 0.58, "lengths_Å": {"Ru65–O68": 2.18, "Ru58–O68": 4.18, "Ru60–O68": 1.91}, "bonded_neighbours_Å": {"Ru58": "O69 1.97, 8 Ru at 2.60 to 2.82", "Ru60": "O68 1.91, 8 Ru at 2.60 to 2.83", "Ru65": "O66 2.00, O67 2.05, O68 2.18, Ru62 2.49, Ru55 2.53, Ru63 2.54, Ru49 2.56", "O68": "Ru60 1.91, Ru62 2.10, Ru65 2.18"}, "bader_charges_e": {"Ru58": 0.29, "Ru60": 0.36, "Ru65": 0.81, "O68": -0.87}, "moments_muB": {"cell": 0.21, "Ru58": 0.2, "Ru60": -0.27, "Ru65": 0.28, "O68": 0.0}, "work_function_eV": 5.66, "dipole_e_Å": -0.4, "other_bonds_since_the_reactants": "Ru58–O69 and Ru62–O68 formed, and Ru52–O68 and Ru56–O69 parted"}, {"state": "the surface after the step", "is": "a minimum", "bonded_neighbours_Å": {"Ru58": "O71 1.97, 8 Ru at 2.51 to 2.89", "Ru60": "O71 2.00, 8 Ru at 2.50 to 2.89"}, "bader_charges_e": {"Ru58": 0.29, "Ru60": 0.26}, "moments_muB": {"cell": 0.35, "Ru58": 0.45, "Ru60": -0.39}, "work_function_eV": 5.26, "cell's_moment_by_method_muB": {"r²SCAN+rVV10": 0.3, "rev-vdW-DF2": 0.0, "RPBE": 0.0}, "dipole_e_Å": -0.19}, {"state": "the leaving gas", "is": "a molecule of RuO₃", "lengths_Å": {"Ru65–O68": 1.68}, "bonded_neighbours_Å": {"Ru65": "O66 1.68, O67 1.68, O68 1.68", "O68": "Ru65 1.68"}, "bader_charges_e": {"Ru65": 1.88, "O68": -0.63}, "homo_lumo_gap_eV": {"r²SCAN+rVV10": 1.57}}]}, "structures": {"about": "Positions in Å of the reacting groups and the atoms that hold them, with the vacuum along +z. The minima and saddles are r²SCAN+rVV10's. The slab is periodic in its plane, so two bonded atoms may be printed a cell apart.", "the path's start": "Ru49 4.06 5.33 12.97; Ru52 3.99 9.55 13.01; Ru55 1.35 5.28 12.98; Ru58 -2.65 3.25 13.72; Ru60 -0.03 3.18 13.75; Ru61 0.12 7.37 13.87; Ru62 2.69 3.22 13.76; Ru63 2.68 7.41 13.76; Ru64 5.35 3.21 13.80; Ru65 2.73 5.31 15.13; O66 1.63 6.94 15.35; O67 3.84 3.67 15.30; O68 -1.37 2.09 14.74", "saddle 1": "Ru49 4.04 5.33 12.96; Ru52 4.00 9.58 13.02; Ru55 1.35 5.29 12.97; Ru58 -2.80 3.23 13.76; Ru60 0.09 3.19 13.77; Ru61 -0.06 7.37 13.89; Ru62 2.66 3.21 13.75; Ru63 2.75 7.42 13.78; Ru64 5.40 3.22 13.79; Ru65 2.70 5.29 15.12; O66 1.54 6.94 15.24; O67 3.83 3.65 15.28; O68 -1.35 2.25 14.70", "saddle 2": "Ru49 4.03 5.33 12.97; Ru52 4.01 9.54 12.99; Ru55 1.36 5.26 12.96; Ru58 -2.87 3.22 13.83; Ru60 0.10 3.20 13.83; Ru61 -0.05 7.39 13.87; Ru62 2.69 3.19 13.76; Ru63 2.74 7.44 13.78; Ru64 5.39 3.23 13.83; Ru65 2.70 5.30 15.12; O66 1.54 6.95 15.25; O67 3.83 3.66 15.30; O68 -1.32 2.83 14.95", "saddle 3": "Ru49 4.06 5.37 12.99; Ru52 4.04 9.57 12.98; Ru55 1.38 5.28 12.96; Ru58 -2.76 3.24 13.73; Ru60 -0.01 3.20 13.91; Ru61 0.08 7.38 13.87; Ru62 2.78 3.17 13.73; Ru63 2.69 7.41 13.78; Ru64 5.36 3.21 13.84; Ru65 2.67 5.27 15.13; O66 1.57 6.93 15.32; O67 3.84 3.66 15.32; O68 0.60 3.65 15.46", "the path's end": "Ru49 4.04 5.36 12.99; Ru52 4.05 9.56 12.99; Ru55 1.38 5.29 12.93; Ru58 -2.66 3.22 13.75; Ru60 -0.06 3.21 13.84; Ru61 0.09 7.40 13.87; Ru62 2.77 3.17 13.79; Ru63 2.69 7.42 13.78; Ru64 5.31 3.22 13.83; Ru65 2.64 5.27 15.13; O66 1.53 6.92 15.31; O67 3.92 3.68 15.33; O68 1.25 3.59 15.18"}, "notes_on_the_results": {"doubts": ["In r²SCAN+rVV10 this slab is slightly lower with weak magnetic moments, which are probably an artefact of the functional.", "The program warned of the electronic state or energy of the surface after the step (unconfirmed state)."]}, "run_times": ["search for an adatom's site with the learned potential PET-MAD and D3(BJ), 2 runs (71 atoms): 457 to 513 s each on 16 vCPUs (Intel Xeon).", "r²SCAN+rVV10 relaxation, with the learned potential PET-MAD choosing the steps, 17 runs (67 to 71 atoms): 390 to 3,170 s each on 16 vCPUs (AMD EPYC 9755, Intel Xeon, Intel Xeon 6975P-C, Intel Xeon Platinum 8488C).", "r²SCAN+rVV10 single point, with a search for lower electronic states, 24 runs (67 to 71 atoms): 1,365 to 6,280 s each on 16 vCPUs (AMD EPYC, AMD EPYC 9755, Intel Xeon, Intel Xeon 6975P-C, Intel Xeon Platinum 8375C).", "r²SCAN+rVV10 relaxations of a molecule in the DFT code, from several shapes and spins (4 atoms): 641 s on 8 vCPUs (AMD EPYC).", "starts for a second search with the learned potential PET-MAD and D3(BJ), 2 runs (71 atoms): 236 to 242 s each on 8 vCPUs (Intel Xeon).", "searches for saddles and their ends with a learned potential, and not DFT, 7 runs (71 atoms): 19 to 32 s each on one shared H100.", "single points on a second search's paths with the learned potential PET-MAD and D3(BJ), 2 runs (71 atoms): 42 to 43 s each on 4 vCPUs (Intel Xeon).", "search for the step's paths with the learned potential PET-MAD and D3(BJ), 2 runs (71 atoms): 1,420 to 1,508 s each on 16 vCPUs (AMD EPYC, Intel Xeon).", "r²SCAN+rVV10 search for saddles and their ends in the DFT code, with the learned potential PET-MAD choosing the steps, 2 runs (71 atoms): 9,561 to 12,990 s each on 16 vCPUs (AMD EPYC).", "relaxations with the learned potential PET-MAD and D3(BJ) (67 atoms): 240 s on 8 vCPUs (AMD EPYC).", "r²SCAN+rVV10 relaxation of a molecule in the DFT code, with the learned potential PET-MAD choosing the steps, 2 runs (4 atoms): 28 to 32 s each on 8 vCPUs (AMD EPYC, AMD EPYC 9755).", "r²SCAN+rVV10 single point of a molecule in the DFT code, with a search for lower electronic states, 2 runs (4 atoms): 65 to 66 s each on 8 vCPUs (AMD EPYC, AMD EPYC 9755).", "rev-vdW-DF2 single point of a molecule in the DFT code, with a search for lower electronic states (4 atoms): 18 s on 8 vCPUs (AMD EPYC).", "RPBE single point of a molecule in the DFT code, with a search for lower electronic states (4 atoms): 9 s on 8 vCPUs (AMD EPYC).", "rev-vdW-DF2 single point, with a search for lower electronic states, 3 runs (71 atoms): 493 to 688 s each on 16 vCPUs (AMD EPYC 9755, Intel Xeon Platinum 8375C).", "RPBE single point, with a search for lower electronic states, 3 runs (71 atoms): 538 to 677 s each on 16 vCPUs (AMD EPYC 9755).", "rev-vdW-DF2 single points on 3 structures in the DFT code, with a search for lower electronic states (71 atoms): 1,220 s on 16 vCPUs (Intel Xeon 6975P-C).", "RPBE single points on 3 structures in the DFT code, with a search for lower electronic states (71 atoms): 1,346 s on 16 vCPUs (Intel Xeon 6975P-C).", "r²SCAN+rVV10 force constants by finite differences in the DFT code, 8 runs (67 to 71 atoms): 6,304 to 10,173 s each on 16 vCPUs (AMD EPYC 9755, Intel Xeon 6975P-C).", "r²SCAN+rVV10 force constants by finite differences in the DFT code (4 atoms): 49 s on 8 vCPUs (AMD EPYC).", "search for paths from an adatom's other sides with the learned potential PET-MAD and D3(BJ) (71 atoms): 662 s on 16 vCPUs (AMD EPYC).", "relaxations with a learned potential, and not DFT (71 atoms): 1 s on one shared H100.", "r²SCAN+rVV10 rough relaxation of a proposed saddle across its mode in the DFT code, with the learned potential PET-MAD choosing the steps, 8 runs (71 atoms): 1,224 to 2,353 s each on 16 vCPUs (AMD EPYC 9755).", "r²SCAN+rVV10 rough relaxation of a proposed minimum in the DFT code, with the learned potential PET-MAD choosing the steps, 6 runs (71 atoms): 1,085 to 2,191 s each on 16 vCPUs (AMD EPYC 9755).", "rev-vdW-DF2 single points on 5 structures in the DFT code, with a search for lower electronic states (71 atoms): 2,527 s on 16 vCPUs (AMD EPYC 9755).", "RPBE single points on 5 structures in the DFT code, with a search for lower electronic states (71 atoms): 2,656 s on 16 vCPUs (AMD EPYC 9755)."]}